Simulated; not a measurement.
{"formula": "ScH2I3", "space_group": "P6_3/mmc", "property": "relaxed structure and formation energy", "method": {"name": "r²SCAN+rVV10", "program": "our DFT code", "known_error": "On molecular and organic crystals with hydrogen in our tests, none with a Hubbard U, it put 14 formation energies 0.1 eV per atom below their measured enthalpies, and made volumes 5% too small, on average. Its competing phases and elements may have used any of our builds. Put on one zero, their energies agreed within 0.13 meV per atom in nine of ten, but about one magnetic run in fifty ended in another state."}, "notes": ["A learned potential took the relaxation's first steps, and DFT finished it. No distortion of lower symmetry was looked for, except any that an order of spins or orbitals brings, so the crystal may be unstable against one.", "The values with spin–orbit coupling rest on a further run, with no atom moved. All the others leave it out. In our tests on six compounds, our DFT code and VASP differed by 0.01 eV per atom on average in the coupling's effect on the formation energy.", "The hull is built from a list of measured and predicted phases of these elements, in the same method. Most of those were relaxed by a learned potential and then loosely by DFT, which in a few left the potential's cell as it was.", "In our tests the cohesive energies of 22 transition metals missed by 0.4 eV per atom on average, and a compound carries its elements' errors in proportion.", "The formation energy leaves out zero-point energy, which matters with so much hydrogen.", "The formation energy is relative to hcp Sc (ferromagnetic in r²SCAN+rVV10, unlike the real metal; the moments lower that metal by about 40 meV per Sc atom), H₂ molecules and solid I₂.", "Our list of phases has no other structure of this formula, so none was compared.", "The gap of a halide in r²SCAN+rVV10 is typically 25 to 35% too narrow, by our tests."], "values": {"formation_energy_eV_per_atom": -0.91, "energy_above_hull_meV_per_atom": 50, "cohesive_energy_eV_per_atom": 3.12, "band_gap_eV": 1.31, "gap_is_direct": true, "least_direct_gap_eV": 1.31, "density_g_per_cm3": 3.57, "volume_Å3_per_atom": 33.16, "magnetic_order": "none", "formation_energy_with_spin_orbit_eV_per_atom": -0.898, "band_gap_with_spin_orbit_eV": 1.29, "least_direct_gap_with_spin_orbit_eV": 1.29, "dimensions_of_bonding": 1, "is_polar": false, "nearest_neighbours_Å": {"H–H": 0.75, "Sc–I": 2.88}, "neighbours": {"Sc": "6 I at 2.88 Å and 2 Sc at 3.50 Å [ScI₆ octahedron]", "H": "1 H at 0.75 Å", "I": "2 Sc at 2.88 Å (75° apart)"}, "lowest_mixture_of_other_formulas": [{"formula": "ScI3", "space_group": "R-3", "share_of_atoms": 0.667, "formation_energy_eV_per_atom": -1.437, "structure_is_by_analogy": true}, {"formula": "H2", "space_group": "I4/mmm", "share_of_atoms": 0.333, "formation_energy_eV_per_atom": -0.004, "structure_is_from": "the Materials Project"}], "energy_above_that_mixture_meV_per_atom": 50}, "structure": {"cell": {"a": 8.108, "c": 6.991}, "sites": [["Sc", "2a", 0, 0, 0], ["H", "4f", "1/3", "2/3", 0.1967], ["I", "6h", 0.8369, 0.6738, 0.25]], "relaxed_in": "r²SCAN+rVV10", "before_relaxation": {"source": "a calculated one from the Alexandria database", "space_group": "P6_3/mmc", "cell": {"a": 8.343, "c": 7.035}, "sites": [["Sc", "2a", 0, 0, 0], ["H", "4f", "1/3", "2/3", 0.1966], ["I", "6h", 0.8409, 0.6818, 0.25]]}}, "notes_on_the_results": {"notes": ["Through its 6 I, Sc shares faces with 2 Sc.", "The strongest bonds, judged by their lengths, form chains and separate H₂ groups, and the shortest contact between those is H–I at 3.93 Å.", "No moments survive from a start with parallel spins.", "The band gap is direct, at Γ."]}, "run_times": {"relaxation_and_ground_state": ["The learned potential PET-MAD, first guess at the structure, which DFT may not use (12 atoms): 13 s on 4 vCPUs (AMD EPYC).", "Our DFT code, r²SCAN+rVV10 single point, 2 runs (12 atoms): 10 s (3×3×3 k-mesh) and 33 s (36 k-points, spin-polarised) on 4 vCPUs (Intel Xeon).", "Our DFT code, r²SCAN+rVV10 relaxation (12 atoms, 36 k-points, 7 steps): 27 s on 4 vCPUs (Intel Xeon).", "Our DFT code, r²SCAN+rVV10 relaxation (12 atoms, 150 k-points, 2 steps): 8 s on 16 vCPUs (Intel Xeon).", "Our DFT code, r²SCAN+rVV10 single point with band energies (12 atoms, 36 k-points, bands at 40 k-points): 4 s on 16 vCPUs (AMD EPYC).", "Our DFT code, r²SCAN+rVV10 single point with band energies (12 atoms, 36 k-points, bands at 3 k-points): 11 s on 4 vCPUs (Intel Xeon).", "Our DFT code, r²SCAN+rVV10+SOC single point with band energies (12 atoms, 3×3×3 k-mesh, bands at 10 k-points): 5 s on 16 vCPUs (AMD EPYC).", "Together these used 11 vCPU-minutes."]}}